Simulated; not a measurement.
{"formula": "MgZnS2", "space_group": "P-4m2", "property": "point defect", "of": {"defect": "Li on Zn's site"}, "method": {"name": "DD-RSH-CAM supercell at one k-point, with the atoms held where r²SCAN left them after a search in PBEsol, and corrected for its size", "program": "VASP 6.6.1, with our DFT code for the band gap and the permittivities, and pydefect 0.10.1 for the correction", "known_error": "Four deep acceptors' levels were 0.4 to 1.2 eV deeper than measured."}, "notes": ["Charges from +1 to −1 were calculated, in a supercell of 48 atoms whose images lie 10.3 Å apart. There, at one mean-value k-point, away from Γ, VASP relaxed ten defect structures with PBEsol, and then, with r²SCAN, the best at each charge that the defect held. A relaxation stops, often at its first step in the second functional, once it is predicted to gain under 4 meV more in the first or 8 meV in the second, and that gain is counted. One that runs out of steps may have up to 50 meV left. The size correction (after Kumagai and Oba) uses a static permittivity of 7.2 to 7.5 by axis.", "VASP then ran DD-RSH-CAM on four of the defect's structures and on the perfect cell, with the atoms held. Those are the states that were stable in r²SCAN or might become so, and the hybrid hasn't tested any other charge. The valence-band top is the perfect cell's highest level, moved by r²SCAN's step from its k-point to the true top, and the gap of 4.7 eV is DD-RSH-CAM's by our DFT code. DD-RSH-CAM's share of exact exchange falls from 100% at short range to 22% at long range, which is the inverse of the crystal's electronic permittivity, and is half way between at 0.4 Å.", "This Li has no valence electron left to give once the defect's charge is −1, so at +1 the further holes are on the host's atoms. Only the nearest neighbours are listed, so longer bonds may be left out.", "The remaining notes are on the crystal's structure and ground state.", "The gap in r²SCAN is typically 20 to 30% too narrow, by our tests."], "caution": "Some of these results are doubtful; see the notes after them.", "values": {"host_band_gap_eV": 4.71, "stable_charges": [1, -1], "further_charges_may_be_stable": true, "transition_levels": [{"charges": "+1/-1", "above_valence_band_eV": 0.94, "below_conduction_band_eV": 3.78}]}, "structure": {"cell": {"a": 3.901, "c": 5.545}, "sites": [["Mg", "1a", 0, 0, 0], ["Zn", "1c", 0.5, 0.5, 0.5], ["S", "2g", 0, 0.5, 0.2626]], "relaxed_in": "r²SCAN", "starting_structure": "a calculated one from the Materials Project"}, "ground_state": {"method": "r²SCAN", "program": "our DFT code", "energy_above_hull_meV_per_atom": 31, "magnetic_order": "none"}, "notes_on_the_results": {"notes": ["As the Fermi level rises through the gap, the defect's charge goes from +1 to −1. (+1/−1) lies 0.94 eV above the valence-band top and 3.78 eV below the conduction-band bottom. It takes more than one electron at once, but there the charge 0 lies 0.06 eV higher, so near that a negative U isn't shown.", "Counting from the valence-band top, the study from r²SCAN's energies, in HSE06's gap of 3.8 eV, has (0/−1) at 0.83 eV. That puts (0/−1) 2.97 eV below HSE06's conduction-band bottom. That study's energy at a charge of 0 isn't plain r²SCAN's, whose self-interaction tends to spread a carrier. The trapped hole's energy is taken from its orbital, as calculated in the same structure without that carrier.", "At a charge of −1, it has 4 S at 2.42 Å, where Zn had 4 S at 2.35 Å. At a charge of +1, it has 4 S at 2.29 to 2.42 Å, where Zn had 4 S at 2.35 Å, and lies 0.5 Å off the site, and 2 S atoms have moved 0.9 Å off their sites, and two S have formed a bond of 2.14 Å.", "At a charge of +1, DD-RSH-CAM leaves a force of 0.9 eV/Å, net of any in the perfect cell, on an atom, so that state might gain up to some tenths of an eV by relaxing. With self-interaction taken out, the study in r²SCAN traps a hole 0.83 eV from the valence-band top, at a charge of 0. Methods can differ by half an eV or more on such a carrier, even on one structure.", "No starting structure put a second hole into the first one's distortion, so a state with two may lie lower than any here, which would deepen its level or add one."]}, "run_times": {"this_property": ["Our DFT code, r²SCAN DFPT permittivity and Born charges with their ground state (4 atoms, 96 k-points, further k-points of its own for the field's response): 17 s on 4 vCPUs (Intel Xeon Platinum 8488C).", "Our DFT code, RPA@r²SCAN dielectric matrix at one q-point with its ground state (4 atoms, 4 k-points, 757 empty bands, 150 eV screening cutoff): 4 s on 4 vCPUs (AMD EPYC).", "Our DFT code, DD-RSH-CAM single point (4 atoms, 64 k-points): 5 s on 16 vCPUs (AMD EPYC).", "Our DFT code, r²SCAN single point (4 atoms, 96 k-points): 4 s on 4 vCPUs (AMD EPYC).", "Our DFT code, HSE06 single point (4 atoms, 64 k-points): 4 s on 16 vCPUs (AMD EPYC).", "Our DFT code, r²SCAN single point with band energies (4 atoms, 216 k-points, bands at 4 k-points): 5 s on 4 vCPUs (Intel Xeon 6975P-C).", "Our DFT code, r²SCAN DFPT Γ-point phonons, permittivity and Born charges with their ground state (4 atoms, 96 k-points, further k-points of its own for the field's response): 24 s on 4 vCPUs (Intel Xeon 6975P-C).", "pydefect, finite-size charge corrections, 15 runs: 2 to 3 s each on 4 vCPUs, summing to 37 s.", "Its runs, timed or not, include those on the perfect crystal, and the semilocal search for the defect's structures."]}}